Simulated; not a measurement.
{"material": "ZrGe₂ on In₂AsP(001)", "family": "semiconductors under one contact", "design": {"semiconductor": "In2AsP", "face": "(001)", "contact": "ZrGe2"}, "name": "ZrGe₂ on In₂AsP(001)", "semiconductor": "In2AsP", "semiconductor_face": "(001)", "contact": "ZrGe2", "contact_structure": "C49", "contact_space_group": "Cmcm", "spin": "none, so any magnetic order is left out", "terminating_element": null, "segregated_element": null, "method": "Periodic cells of alternating semiconductor and contact, each with two interfaces and its own orientation of the contact, which takes the strain. The learned potential PET-MAD chose each cell's endings and arrangement. Our DFT code then relaxed all but the semiconductor's middle in r²SCAN (PAW, 480 eV). A barrier joins r²SCAN's Fermi level to the bulk's HSE06 band edges through the electrostatic potential in that middle, with spin–orbit coupling in the valence edge. It and the interface energy are means of the cell's two interfaces. The interface energy is against the bulk semiconductor and the strained contact, whose strain energy is the learned potential's, at the chemical potentials given, which are in the middle of any range that is left free, and against the pure element for any added atoms. That with no reservoir has each cell at the potentials that favour it least, of those that the two crystals allow with the difference between the two mixed elements held as given. A relaxation has settled once its forces are under 0.12 eV/Å and the next step promises under 0.03 eV, or once they are under 0.35 eV/Å and two steps have gained under 0.03 eV.", "check_against_measurements": {"summary": "The calculated electron barriers were compared with 84 published values, for cleanly laid metals and a few silicides on 16 semiconductors, and their difference between two semiconductors under one contact was 0.42 eV off (root mean square), or 0.38 eV without two partly finished cases. Diamond, SiC, GaN and ZnO were then set aside, as their barriers had been 0.6 to 1.2 eV off in separate checks of changing the contact, and on the other eleven it was 0.30 eV off, against 0.58 eV for predicting none, with barriers that were 0.16 eV too low on average, and nearly 0.4 eV on ZnS, ZnTe and CdTe. The difference between two contacts on one III–V crystal was worse than predicting none, and so was that between two nitrides or other such compounds on Si or Ge. On Ge, counting a later comparison, six of the seven contacts that were calculated under 0.35 eV measure 0.49 to 0.60. The ordered alloys, InAs, GaSb, AlSb, AlP, BP, BAs, BeTe, CdSe, the polar faces of CdS, compound contacts on any of these but Si and Ge, hole barriers, interface energies and the effect of changing the face are unchecked.", "properties": {"electron barrier": {"bar": "missed, with an error in a change of 0.42 eV, against a bar of 0.40 and 1.50 for predicting no change, once two partly finished cases are counted", "least_change_taken_as_resolved": "0.45 eV"}}, "failed": {"a barrier's change between two contacts on one III–V crystal": "an error in a change of 0.22 eV, against a bar of 0.40 and 0.17 for predicting no change", "a barrier's change between two nitrides or other such compounds on Si or Ge": "an error in a change of 0.36 eV, against a bar of 0.40 and 0.26 for predicting no change"}}, "notes": ["arsenic's chemical potential is against its layers as r²SCAN relaxed them, which lie much further apart than in grey arsenic", "every interface is clean and at 0 K; the search lets the outer 3 to 4 Å of each crystal mix, which for a reactive metal can take up most or all of the contact, as that may be only 11 Å thick", "the search is short and can miss the lowest arrangement, and the barriers have no image lowering or band bending", "the k-mesh is shifted to leave out the zone's centre, so states at a band's very edge aren't sampled; a negative barrier means that the Fermi level lies in the band, and its size is rough", "VASP supplied the band edges' small steps from the k-mesh to the true extrema, and the spin–orbit shift", "the two mixed elements' chemical potentials differ as the energies of formation of InAs and InP do, or as nearly as the contact allows", "In₂AsP is an ordered crystal, which stands for the alloy with equal parts"], "caution": "Some of these results are doubtful; see the notes after them.", "electron_barrier_eV": 0.04, "hole_barrier_eV": 0.72, "hse06_band_gap_eV": 0.75, "interface_energy_J_per_m2": -0.18, "interface_energy_with_no_reservoir_J_per_m2": 0.59, "values_are": "means over the cells", "cells_without_a_result": 0, "barrier_standard_error_eV": 0.14, "barrier_standard_error_is": "from the 0.14 eV by which such a contact's cells usually scatter", "chemical_potentials_against_the_elements_eV": {"In": -0.37, "As": -0.39, "P": -0.37, "Zr": -0.94, "Ge": -0.47}, "cells": [{"contact_face": "(010)", "contact_strains_percent": [0.7, -0.3], "area_angstrom2": 72.2, "formula": "As21Ge30In36P21Zr20", "electron_barrier_eV": 0.04, "hole_barrier_eV": 0.72, "interface_energy_J_per_m2": -0.18, "k_mesh": [4, 4, 1], "largest_force_eV_per_angstrom": 0.03, "relaxation_settled": true, "thickest_mixed_layer_angstrom": 0.0, "contact_atoms": 50, "contact_atoms_over_3.6_angstrom_from_the_semiconductors": 21, "structure_from_the_learned_potential": {"lattice_angstrom": [[8.495, 0.0, 0.0], [0.0, 8.496, 0.0], [3.807, 2.83, 41.966]], "species": ["Ge", "Ge", "Ge", "Ge", "Ge", "Ge", "Ge", "Ge", "Ge", "Ge", "Zr", "Zr", "Zr", "Zr", "Zr", "P", "P", "P", "As", "P", "In", "In", "In", "In", "As", "As", "As", "As", "In", "In", "In", "In", "P", "P", "P", "P", "In", "In", "In", "In", "As", "As", "As", "As", "In", "In", "In", "In", "P", "P", "P", "P", "In", "In", "In", "In", "As", "As", "As", "As", "In", "In", "In", "In", "P", "P", "P", "P", "In", "In", "In", "In", "As", "As", "As", "As", "In", "In", "In", "In", "P", "P", "P", "P", "In", "In", "In", "In", "As", "As", "As", "As", "P", "Zr", "Zr", "Zr", "Zr", "Zr", "Ge", "Ge", "Ge", "Ge", "Ge", "Ge", "Ge", "Ge", "Ge", "Ge", "Zr", "Zr", "Zr", "Zr", "Zr", "Ge", "Ge", "Ge", "Ge", "Ge", "Ge", "Ge", "Ge", "Ge", "Ge", "Zr", "Zr", "Zr", "Zr", "Zr"], "cartesian_positions_angstrom": [[4.329, 6.439, -17.216], [6.885, 5.612, -17.187], [5.168, 0.51, -17.182], [6.022, 3.043, -17.179], [3.488, 3.888, -17.179], [0.94, 4.749, -17.175], [0.079, 2.199, -17.171], [1.766, 7.277, -17.171], [2.628, 1.35, -17.167], [7.714, 8.141, -17.158], [5.203, 4.793, -15.028], [3.484, 8.083, -15.028], [1.788, 3.085, -14.995], [6.847, 1.346, -14.994], [0.063, 6.412, -14.937], [7.762, 3.876, -14.229], [5.926, 7.315, -14.21], [2.753, 5.555, -14.167], [0.904, 0.524, -14.165], [4.318, 2.19, -13.942], [4.557, 0.091, -12.129], [3.951, 4.189, -12.11], [8.29, 4.894, -11.95], [0.207, 7.833, -11.918], [6.138, 4.365, -10.544], [2.371, 8.392, -10.53], [1.906, 4.148, -10.497], [6.587, 0.107, -10.494], [6.336, 6.46, -8.946], [6.377, 2.241, -8.964], [2.158, 6.296, -8.946], [2.115, 2.015, -8.962], [8.495, 6.372, -7.501], [8.495, 2.124, -7.501], [4.247, 6.372, -7.501], [4.247, 2.124, -7.501], [0.0, 0.0, -6.048], [8.495, 4.248, -6.048], [4.247, 0.0, -6.048], [4.247, 4.248, -6.048], [6.371, 8.496, -4.501], [6.371, 4.248, -4.501], [2.124, 8.496, -4.501], [2.124, 4.248, -4.501], [6.371, 6.372, -2.952], [6.371, 2.124, -2.952], [2.124, 6.372, -2.952], [2.124, 2.124, -2.952], [8.495, 6.372, -1.5], [8.495, 2.124, -1.5], [4.247, 6.372, -1.5], [4.247, 2.124, -1.5], [0.0, 0.0, -0.047], [8.495, 4.248, -0.047], [4.247, 0.0, -0.047], [4.247, 4.248, -0.047], [6.371, 8.496, 1.5], [6.371, 4.248, 1.5], [2.124, 8.496, 1.5], [2.124, 4.248, 1.5], [6.371, 6.372, 3.048], [6.371, 2.124, 3.048], [2.124, 6.372, 3.048], [2.124, 2.124, 3.048], [8.495, 6.372, 4.501], [8.495, 2.124, 4.501], [4.247, 6.372, 4.501], [4.247, 2.124, 4.501], [0.0, 0.0, 5.954], [8.495, 4.248, 5.954], [4.247, 0.0, 5.954], [4.247, 4.248, 5.954], [6.371, 8.496, 7.501], [6.371, 4.248, 7.501], [2.124, 8.496, 7.501], [2.124, 4.248, 7.501], [6.272, 6.381, 9.057], [6.461, 2.115, 9.061], [2.034, 6.344, 9.032], [2.203, 2.153, 9.032], [4.138, 6.178, 10.509], [4.33, 1.952, 10.502], [8.401, 6.544, 10.506], [0.107, 2.292, 10.527], [3.597, 8.323, 11.852], [0.629, 0.162, 11.893], [8.472, 4.465, 11.98], [4.282, 4.018, 12.002], [6.426, 4.184, 13.856], [1.337, 5.763, 14.079], [4.76, 7.603, 14.116], [3.039, 2.562, 14.121], [8.115, 0.733, 14.181], [2.15, 8.431, 14.916], [7.307, 6.758, 14.977], [5.602, 1.614, 14.981], [0.497, 3.271, 15.009], [3.864, 5.041, 15.01], [8.125, 5.015, 17.139], [3.881, 0.782, 17.134], [4.75, 3.331, 17.145], [3.022, 6.734, 17.144], [5.594, 5.874, 17.147], [0.493, 7.558, 17.151], [1.352, 1.613, 17.158], [7.278, 2.472, 17.16], [6.436, 8.423, 17.158], [2.183, 4.167, 17.172], [6.434, 4.172, 19.355], [1.332, 5.871, 19.349], [8.135, 0.769, 19.35], [4.732, 7.573, 19.338], [3.04, 2.47, 19.348], [7.282, 6.72, 20.101], [2.189, 8.418, 20.102], [0.489, 3.319, 20.1], [5.586, 1.622, 20.101], [3.886, 5.023, 20.098], [5.581, 5.872, 21.841], [0.49, 7.574, 21.84], [7.28, 2.477, 21.843], [3.886, 0.779, 21.839], [2.189, 4.178, 21.837], [6.43, 8.42, 22.586], [1.339, 1.632, 22.588], [8.131, 5.027, 22.588], [4.73, 3.325, 22.612], [3.038, 6.727, 22.601]]}, "structure_relaxed_in_r2scan": {"lattice_angstrom": [[8.495, 0.0, 0.0], [0.0, 8.496, 0.0], [3.811, 2.831, 41.974]], "species": ["Ge", "Ge", "Ge", "Ge", "Ge", "Ge", "Ge", "Ge", "Ge", "Ge", "Zr", "Zr", "Zr", "Zr", "Zr", "P", "P", "P", "As", "P", "In", "In", "In", "In", "As", "As", "As", "As", "In", "In", "In", "In", "P", "P", "P", "P", "In", "In", "In", "In", "As", "As", "As", "As", "In", "In", "In", "In", "P", "P", "P", "P", "In", "In", "In", "In", "As", "As", "As", "As", "In", "In", "In", "In", "P", "P", "P", "P", "In", "In", "In", "In", "As", "As", "As", "As", "In", "In", "In", "In", "P", "P", "P", "P", "In", "In", "In", "In", "As", "As", "As", "As", "P", "Zr", "Zr", "Zr", "Zr", "Zr", "Ge", "Ge", "Ge", "Ge", "Ge", "Ge", "Ge", "Ge", "Ge", "Ge", "Zr", "Zr", "Zr", "Zr", "Zr", "Ge", "Ge", "Ge", "Ge", "Ge", "Ge", "Ge", "Ge", "Ge", "Ge", "Zr", "Zr", "Zr", "Zr", "Zr"], "cartesian_positions_angstrom": [[4.325, 6.436, -17.222], [6.884, 5.601, -17.193], [5.16, 0.508, -17.201], [6.028, 3.04, -17.199], [3.49, 3.879, -17.199], [0.938, 4.741, -17.19], [0.075, 2.195, -17.194], [1.761, 7.278, -17.176], [2.619, 1.35, -17.185], [7.711, 8.143, -17.177], [5.186, 4.785, -15.057], [3.495, 8.082, -15.052], [1.778, 3.065, -15.022], [6.851, 1.365, -15.024], [0.062, 6.411, -14.963], [7.772, 3.888, -14.245], [5.909, 7.334, -14.215], [2.763, 5.531, -14.179], [0.879, 0.511, -14.174], [4.32, 2.185, -13.96], [4.579, 0.091, -12.135], [3.934, 4.186, -12.123], [8.292, 4.894, -11.969], [0.212, 7.825, -11.923], [6.133, 4.365, -10.547], [2.384, 8.387, -10.529], [1.903, 4.141, -10.492], [6.593, 0.108, -10.482], [6.333, 6.454, -8.952], [6.378, 2.241, -8.966], [2.162, 6.29, -8.952], [2.116, 2.01, -8.965], [8.495, 6.372, -7.501], [8.495, 2.124, -7.501], [4.247, 6.372, -7.501], [4.247, 2.124, -7.501], [0.0, 0.0, -6.048], [8.495, 4.248, -6.048], [4.247, 0.0, -6.048], [4.247, 4.248, -6.048], [6.371, 8.496, -4.501], [6.371, 4.248, -4.501], [2.124, 8.496, -4.501], [2.124, 4.248, -4.501], [6.371, 6.372, -2.952], [6.371, 2.124, -2.952], [2.124, 6.372, -2.952], [2.124, 2.124, -2.952], [8.495, 6.372, -1.5], [8.495, 2.124, -1.5], [4.247, 6.372, -1.5], [4.247, 2.124, -1.5], [0.0, 0.0, -0.047], [8.495, 4.248, -0.047], [4.247, 0.0, -0.047], [4.247, 4.248, -0.047], [6.371, 8.496, 1.5], [6.371, 4.248, 1.5], [2.124, 8.496, 1.5], [2.124, 4.248, 1.5], [6.371, 6.372, 3.048], [6.371, 2.124, 3.048], [2.124, 6.372, 3.048], [2.124, 2.124, 3.048], [8.495, 6.372, 4.501], [8.495, 2.124, 4.501], [4.247, 6.372, 4.501], [4.247, 2.124, 4.501], [0.0, 0.0, 5.954], [8.495, 4.248, 5.954], [4.247, 0.0, 5.954], [4.247, 4.248, 5.954], [6.371, 8.496, 7.501], [6.371, 4.248, 7.501], [2.124, 8.496, 7.501], [2.124, 4.248, 7.501], [6.266, 6.381, 9.065], [6.474, 2.115, 9.068], [2.029, 6.34, 9.038], [2.211, 2.156, 9.039], [4.13, 6.172, 10.507], [4.339, 1.949, 10.494], [8.397, 6.556, 10.5], [0.119, 2.306, 10.529], [3.599, 8.324, 11.855], [0.627, 0.167, 11.905], [8.467, 4.49, 11.98], [4.293, 4.003, 12.002], [6.429, 4.178, 13.873], [1.308, 5.757, 14.082], [4.746, 7.622, 14.129], [3.06, 2.564, 14.121], [8.136, 0.72, 14.199], [2.156, 8.43, 14.941], [7.289, 6.76, 15.0], [5.624, 1.606, 15.002], [0.506, 3.281, 15.036], [3.856, 5.028, 15.028], [8.121, 5.01, 17.164], [3.89, 0.781, 17.152], [4.751, 3.333, 17.165], [3.026, 6.736, 17.154], [5.596, 5.879, 17.163], [0.487, 7.564, 17.167], [1.346, 1.612, 17.172], [7.28, 2.468, 17.179], [6.437, 8.422, 17.181], [2.185, 4.171, 17.181], [6.434, 4.175, 19.366], [1.338, 5.879, 19.353], [8.135, 0.774, 19.37], [4.738, 7.574, 19.354], [3.036, 2.466, 19.354], [7.282, 6.721, 20.097], [2.19, 8.419, 20.099], [0.492, 3.325, 20.094], [5.584, 1.626, 20.097], [3.885, 5.023, 20.093], [5.583, 5.873, 21.85], [0.489, 7.573, 21.85], [7.285, 2.475, 21.85], [3.888, 0.776, 21.85], [2.19, 4.173, 21.847], [6.428, 8.422, 22.591], [1.346, 1.626, 22.59], [8.134, 5.025, 22.579], [4.736, 3.323, 22.597], [3.04, 6.723, 22.589]]}}], "notes_on_the_results": {"notes": ["in cell 1 the two interfaces together are rich in the semiconductor's anions, as the search could choose among a face's endings and add atoms; a real contact with fewer to draw on could have another barrier", "at electron barriers under 0.10 eV the Fermi level is inside r²SCAN's own conduction band, whose electrons may hold the barrier up", "a negative interface energy may mean that the two crystals gain by reacting, or may come from where a free chemical potential was put in its range. The barrier is that of the arrangements found, and another search could give a different one", "the search could add or remove atoms at the chemical potentials given, as if from a reservoir, and the interface energy includes what that gained; had the two crystals been their only source, with pure elements left over or the alloy's proportions shifted, the same cells would give 0.59 J/m², or less if those elements reacted in turn", "along (001) this ordered alloy is a stack of pure planes, and the search tried only three of each face's four endings, so which parent compound's layer meets the contact, and a surplus of up to a plane, may come from that limit or from only a slight preference"]}, "run_times": ["structure search with the learned potential PET-MAD (128 atoms): 792 s on 16 vCPUs (AMD EPYC).", "r²SCAN relaxation in our DFT code (128 atoms): 104 s on 16 vCPUs (AMD EPYC).", "r²SCAN single point in our DFT code (128 atoms): 939 s on 16 vCPUs (AMD EPYC)."]}